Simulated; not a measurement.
{"formula": "C13H11BrF3NO4", "space_group": "P-1", "property": "spin–orbit splittings at the band edges", "method": {"name": "r²SCAN with spin–orbit coupling", "program": "dft", "known_error": "In our tests on 11 semiconductors with no atom heavier than tellurium, r²SCAN's split-off energies were typically 5% under the measured ones (in Carrier and Wei, arXiv:cond-mat/0403409), while its gaps are usually too narrow, and its spin splittings have had only one test against measurement (Sakano et al., arXiv:1205.3005)."}, "notes": ["The bands, and so the gap, were made self-consistent with spin–orbit coupling, with no atom moved.", "The crystal has an inversion, which with time reversal keeps every level twofold, so no band's spins are split.", "Coordinates of k are in the reciprocal axes of the conventional cell.", "The remaining notes are on the crystal's structure and ground state.", "In a crystal of molecules, the gap in r²SCAN+rVV10 was typically 35 to 45% narrower than by G₀W₀ in our tests."], "caution": "The crystal's structure or ground state is in some doubt; see the notes after the results.", "values": {"r²SCAN_gap_without_the_coupling_eV": 3.56, "r²SCAN_gap_with_the_coupling_eV": 3.55, "valence_top_at": "zone-boundary point k = (0, 0.5, 0)", "conduction_bottom_at": "zone-boundary point k = (0, 0.5, 0)", "valence_spin_splitting_meV": 0, "valence_spin_splitting_coefficient_α_eV_Å": 0, "conduction_spin_splitting_meV": 0, "conduction_spin_splitting_coefficient_α_eV_Å": 0}, "structure": {"cell": {"a": 9.995, "b": 8.441, "c": 9.864, "alpha": 73.96, "beta": 59.68, "gamma": 85.11}, "sites": [["C", "2i", -0.0065, 0.4795, 0.2319], ["C", "2i", 0.1115, 0.2289, 0.5089], ["C", "2i", 0.1368, 0.565, 0.79], ["C", "2i", 0.137, 0.3695, 0.3643], ["C", "2i", 0.2734, 0.1487, 0.0621], ["C", "2i", 0.3009, 0.5966, 0.6359], ["C", "2i", 0.3068, 0.4087, 0.84], ["C", "2i", 0.3249, 0.0553, 0.1647], ["C", "2i", 0.3578, 0.2936, 0.9436], ["C", "2i", 0.3586, 0.7794, 0.5761], ["C", "2i", 0.4483, 0.7566, 0.9726], ["C", "2i", 0.501, 0.6632, 0.0736], ["C", "2i", 0.4627, 0.1038, 0.1485], ["H", "2i", -0.0041, 0.7608, 0.382], ["H", "2i", 0.1063, 0.1106, 0.4867], ["H", "2i", 0.1042, 0.6698, 0.8429], ["H", "2i", 0.1332, 0.4901, 0.3861], ["H", "2i", 0.2069, 0.2314, 0.5323], ["H", "2i", 0.2468, 0.3655, 0.2542], ["H", "2i", 0.2587, 0.9432, 0.2548], ["H", "2i", 0.338, 0.7209, 0.9897], ["H", "2i", 0.4138, 0.5306, 0.4334], ["H", "2i", 0.4356, 0.5518, 0.166], ["H", "2i", 0.4983, 0.9702, 0.771], ["O", "2i", 0.013, 0.351, 0.3321], ["O", "2i", 0.0696, 0.6096, 0.1636], ["O", "2i", 0.1543, 0.429, 0.904], ["O", "2i", 0.3039, 0.548, 0.5116], ["N", "2i", 0.3979, 0.4992, 0.6955], ["Br", "2i", 0.0954, 0.0613, 0.0794], ["F", "2i", 0.2727, 0.8764, 0.5222], ["F", "2i", 0.3522, 0.8322, 0.6959], ["F", "2i", 0.4933, 0.1968, 0.547]], "relaxed_in": "r²SCAN+rVV10", "starting_structure": "a measured one from the Crystallography Open Database"}, "ground_state": {"method": "r²SCAN+rVV10", "program": "dft", "energy_above_hull_meV_per_atom": 291, "magnetic_order": "none"}, "notes_on_the_results": {"notes": ["Without the coupling, neither edge is a threefold level that lies clear of the other bands, so no split-off energy is given.", "The remaining notes are on the crystal's structure and ground state.", "The crystal's relaxation moved far from the starting structure.", "Its volume ends 5% smaller and its cell's b ends 11% shorter than in the measured structure from which it began. The calculation leaves out thermal and zero-point expansion."]}, "run_times": {"this_property": ["r²SCAN single point, 2 runs (66 atoms): 5 s (18 k-points) and 15 s (64 k-points) on 16 vCPUs (AMD EPYC).", "r²SCAN single point with band energies, 3 runs (66 atoms, 18 k-points): from 17 s (bands at 24 k-points) to 63 s (bands at 76 k-points) on 16 vCPUs (Intel Xeon), summing to 2.4 min.", "r²SCAN+SOC single point with band energies (66 atoms, 18 k-points, with a search for the band edges over many further k-points): 63 s on 16 vCPUs (Intel Xeon).", "Together these used 60 vCPU-minutes."]}}